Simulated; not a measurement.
{"step": "CH3N(CH2)CH3* + O* → CH3N(CH)CH3* + OH*", "face": "Ru(0001)", "about": "Part of a network of reactions for the thermal atomic layer deposition of Ru on itself. The slab was cut from the crystal at rev-vdW-DF2's lattice (a = 2.711, c = 4.276 Å), and is 6.4 Å thick, with its lowest 50% of atoms held. In rev-vdW-DF2's tests of this slab with Cl, CO and an adatom, a finer k-mesh than the energies' moved an energy of adsorption by up to 0.01 eV (0.5%), a wider cell (where the site was the same) by 0.01 eV (0.6%), and more held layers by 0.07 eV (3.3%), where the percentages are of those energies' mean size.", "method": "Plane-wave PAW DFT in our DFT code. rev-vdW-DF2 made the structures and vibrations, from starts that learned potentials proposed, and r²SCAN+rVV10, optB88-vdW and RPBE are single points on those structures. optB88-vdW is close kin to rev-vdW-DF2, so their agreement shows little, and RPBE has no dispersion, so it binds large fragments too weakly. A star marks what is adsorbed. Each fragment is alone in its cell on a clean face, where a film that grows is crowded and rough. Energies are electronic, with no zero-point energy unless they say so. The slab is Ru64, with its lowest 32 atoms held, in a cell of 1.02 nm² by 25 Å, with a dipole correction. Its k-mesh is 2×2 shifted for structures and 3×3 shifted for energies, which are extrapolated from a Gaussian smearing of 0.2 eV. Each energy had a search for lower electronic states. rev-vdW-DF2's also tested for a magnet, and the other methods have spin only where it found one. Wavenumbers are with the slab held still, so by the reduced mass the stretch of a bond to one of its atoms is too low, by up to about half where that atom is much the lighter. Reactants and products are each at their lowest found, and apart, from runs that aren't among those timed here. Atoms count as bonded within 1.22 times the sum of their covalent radii plus 0.1 Å, and hollows of different stacking aren't told apart.", "search": "The learned potential PET-MAD began 18 scans and 40 guesses with the bonds half made, and refined the lowest, which it also tried at 24 other places. Another learned potential climbed from 32 copies of the lowest tops. DFT tried 3 of the lowest paths, and a lower one may exist. Moves between sites and conformers are taken to be faster than the step. One calculator jumped between all these structures, which is the likely cause of any warning on its trajectory's energy.", "known_errors": ["Against 15 barriers of small molecules on Ru, Rh, Ir and NiAl, derived from measurements (three are those of functionals that match molecular beams, one of them RPBE), the mean absolute error was 0.41 eV (46% of the mean size) in rev-vdW-DF2, 0.50 (55%) in r²SCAN+rVV10, 0.35 (39%) in optB88-vdW and 0.16 (18%) in RPBE. On average rev-vdW-DF2 put the 7 from the gas 0.56 eV (77%) too low, the 5 splittings on the surface 0.29 eV (31%) too low and the 3 recombinations 0.28 eV (22%) too high. In rev-vdW-DF2, 29 differences between them of over 0.2 eV (0.87 on average) were 58% off, and 86% had the right sign. So rev-vdW-DF2 missed our pass mark (0.2 eV and 25%, with differences under 50% off and 85% right in sign). RPBE met it. Trends between faces are barely tested. No measured case had a halogen, a precursor or a large ligand, or was on Mo or a silicide.", "A random 162 steps were searched again on PET-MAD alone, about three times as hard and from another seed. In rev-vdW-DF2 its top was over 0.1 eV lower (about 14% of a typical barrier) in 24, and that much higher in 11. Only 10 of the lower ones were converged saddles that lead to the products, and those were at most 0.5 eV lower.", "As a test of the program alone, VASP made r²SCAN+rVV10 single points on the same structures for 1099 steps of smaller fragments without spin. Its barriers differed from our DFT code's by a mean 0.004 eV (0.6% of their mean size), and by at most 0.03."], "outcome": "The top is a saddle that was converged on DFT's forces, with a negative curvature along its mode. DFT relaxations from its two sides gave the structures before and after it. Those could stop at 0.05 eV/Å, so either may be a shelf and no true minimum.", "top_above_the_reactants_eV": {"rev-vdW-DF2": 1.46, "r²SCAN+rVV10": 1.57, "optB88-vdW": 1.52, "RPBE": 1.47, "range": "0.11 eV, 7% of their mean size (0.11 eV without RPBE)"}, "reaction_energy_eV": {"rev-vdW-DF2": 0.48, "r²SCAN+rVV10": 0.55, "optB88-vdW": 0.49, "RPBE": 0.44, "range": "0.11 eV, 22% of their mean size (0.07 eV without RPBE)", "signs": "agree"}, "rates": {"about": "By transition-state theory, at kT/h over the highest in free energy of the top and the two sides, with no tunnelling, diffusion or count of equivalent paths. Where two fragments meet, a constant is per site, and is to be multiplied by both coverages. The adsorbate's atoms vibrate harmonically on a rigid slab, with imaginary modes and those under 50 cm⁻¹ raised to that, which understates the entropy of what is loosely bound.", "°C": [200, 300, 400], "forward": {"rev-vdW-DF2_zero_point_change_to_the_top_eV": -0.15, "rev-vdW-DF2_prefactor_over_the_top_at_300_°C_per_s": "9.6e+12", "log10_rate_constant_per_s": {"rev-vdW-DF2": [-1.1, 1.4, 3.2], "r²SCAN+rVV10": [-2.2, 0.5, 2.4], "optB88-vdW": [-1.7, 0.9, 2.8], "RPBE": [-1.1, 1.4, 3.2], "range": [1.1, 0.9, 0.8], "range_without_RPBE": [1.1, 0.9, 0.8]}}, "backward": {"rev-vdW-DF2_zero_point_change_to_the_top_eV": -0.11, "rev-vdW-DF2_prefactor_over_the_top_at_300_°C_per_s": "3.8e+12", "log10_rate_constant_per_s": {"rev-vdW-DF2": [3.4, 5.0, 6.1], "r²SCAN+rVV10": [2.9, 4.6, 5.8], "optB88-vdW": [2.8, 4.5, 5.7], "RPBE": [2.9, 4.6, 5.8], "range": [0.6, 0.5, 0.4], "range_without_RPBE": [0.6, 0.5, 0.4]}}}, "in_rev-vdW-DF2": {"apart": {"CH3N(CH2)CH3*": "C to 2 Ru; N to 1 Ru", "O*": "O to 3 Ru", "CH3N(CH)CH3*": "C to 2 Ru; N to 1 Ru", "OH*": "O to 3 Ru"}, "along_the_path": {"before": {"eV_against_the_top_on_the_structures_mesh": -1.46, "parting_C1–H3_Å": 1.11, "forming_H3–O13_Å": 2.7, "bonded": "C to 2 Ru; H to 1 Ru; N to 1 Ru; O to 3 Ru"}, "top": {"eV_against_the_top_on_the_structures_mesh": 0.0, "parting_C1–H3_Å": 1.61, "forming_H3–O13_Å": 1.31, "bonded": "C to 2 Ru; H to 1 Ru; N to 1 Ru; O to 3 Ru"}, "after": {"eV_against_the_top_on_the_structures_mesh": -0.88, "parting_C1–H3_Å": 3.15, "forming_H3–O13_Å": 0.98, "bonded": "C to 2 Ru; N to 1 Ru; O to 3 Ru"}}, "at_the_top": {"bonds_to_the_slab_Å": {"C1–Ru(s)": [2.13, 2.17], "H3–Ru(s)": [1.83], "N4–Ru(s)": [2.21], "O13–Ru(s)": [2.08, 2.11, 2.15]}, "own_bonds_Å": {"C1–N4": 1.49, "N4–C5": 1.48, "N4–C9": 1.48}, "bader_charge_e": -0.93, "bader_charges_e": {"C1": -0.15, "N4": -0.93, "C5": 0.29, "C9": 0.29, "O13": -0.93}, "work_function_eV": {"clean": 5.3, "with_it": 4.29}, "d_band_centre_of_the_bonded_atoms_when_clean_eV": -1.46, "largest_move_of_a_slab_atom_Å": 0.11, "wavenumbers_cm-1": "1563i 93 126 171 226 254 268 279 299 305 383 414 462 521 584 678 795 928 960 984 1067 1117 1136 1182 1207 1366 1393 1400 1414 1422 1434 1501 2871 2874 2880 2932 2942 3017 3020", "structure_Å": "C1 0.00 0.00 1.74; H2 -0.49 -0.52 2.58; H3 -1.24 1.02 1.80; N4 1.24 0.70 2.15; C5 2.13 -0.17 2.95; H6 3.09 0.34 3.12; H7 2.30 -1.11 2.41; H8 1.65 -0.41 3.92; C9 0.99 1.94 2.93; H10 0.50 1.69 3.89; H11 1.94 2.45 3.12; H12 0.32 2.61 2.36; O13 -2.28 1.73 1.41; Ru(s) 0.41 -1.33 0.07; Ru(s) -0.86 0.92 0.01; Ru(s) 1.81 0.97 0.03; Ru(s) -3.66 0.93 0.07; Ru(s) -2.26 3.36 0.07"}}, "run_times": ["a search for a fragment's poses with the learned potential PET-MAD (76 atoms): 328 s on 16 vCPUs (AMD EPYC).", "a search for a step's saddles with the learned potential PET-MAD (77 atoms): 1,599 s on 16 vCPUs (Intel Xeon).", "rev-vdW-DF2 search for a saddle and its ends in our DFT code, with the learned potential PET-MAD choosing the steps (77 atoms): 753 s on 16 vCPUs (AMD EPYC).", "rev-vdW-DF2 relaxation of a slab in our DFT code (64 atoms): 29 s on 16 vCPUs (AMD EPYC).", "rev-vdW-DF2 single point on a slab in our DFT code, with a search for lower electronic states, 3 runs (64 to 77 atoms): 18 to 494 s each on 16 vCPUs (AMD EPYC, Intel Xeon).", "r²SCAN+rVV10 single point on a slab in our DFT code, with a search for lower electronic states, 2 runs (64 to 77 atoms): 115 to 359 s each on 16 vCPUs (AMD EPYC, Intel Xeon).", "optB88-vdW single point on a slab in our DFT code, with a search for lower electronic states, 2 runs (64 to 77 atoms): 35 to 62 s each on 16 vCPUs (AMD EPYC).", "RPBE single point on a slab in our DFT code, with a search for lower electronic states, 2 runs (64 to 77 atoms): 31 to 89 s each on 16 vCPUs (AMD EPYC, Intel Xeon).", "searches for saddles and their ends with a learned potential, and not DFT (77 atoms): 13 s on one shared H100.", "rev-vdW-DF2 force constants of an adsorbate by finite differences in our DFT code, 3 runs (77 atoms): 458 to 1,261 s each on 16 vCPUs (AMD EPYC, Intel Xeon)."]}